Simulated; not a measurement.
{"formula": "Ag3In(PO4)2", "space_group": "C2/m", "property": "pair of antisites", "of": {"defect": "Ag and In on each other's sites", "charge": 0}, "method": {"name": "r²SCAN supercell, relaxed in a fixed cell", "program": "dft", "known_error": "It wasn't checked against measurement; in our tests larger cells changed it by up to 0.52 eV, and may change it by more where the two atoms aren't neighbours or leave their sites."}, "notes": ["Two nearby atoms of unlike elements, from among Ag and In, were exchanged in a supercell of 112 atoms that repeats every 11.0 Å, and all atoms were relaxed in the fixed cell.", "Only the neutral defect was calculated, though in a crystal with a gap a charged one may cost less.", "An element's sites are numbered in the order in which the structure lists them.", "The remaining notes are on the crystal's structure and ground state.", "r²SCAN puts Cu's and Ag's filled d levels too high, so such a compound's gap is typically 0.8 to 1.5 eV too narrow, and can close."], "caution": "Some of these results are doubtful; see the notes after them.", "structure": {"cell": {"a": 8.731, "b": 5.52, "c": 7.36, "beta": 94.56}, "sites": [["Ag", "2a", 0, 0, 0], ["Ag", "4i", 0.338, 0, 0.83], ["In", "2c", 0, 0, 0.5], ["P", "4i", 0.3385, 0, 0.2926], ["O", "4i", 0.2383, 0, 0.4528], ["O", "4i", 0.2415, 0, 0.1089], ["O", "8j", 0.0545, 0.274, 0.7032]], "relaxed_in": "r²SCAN", "starting_structure": "a calculated one from the Materials Project"}, "values": {"energy_to_exchange_two_nearby_atoms_eV": 1.94}, "ground_state": {"method": "r²SCAN", "program": "dft", "energy_above_hull_meV_per_atom": 5, "magnetic_order": "none"}, "notes_on_the_results": {"notes": ["Another defect let the crystal relax to a form that is 3 meV per atom lower, so the crystal is unstable at 0 K.", "The cheapest pair is Ag2–In (3.67 Å), whose exchange takes 1.94 eV.", "The mean distance to the atoms that were nearest to each site goes from 2.43 to 2.26 Å with In on Ag2's site (3 O, which end at 2.14 to 2.31 Å) and from 2.15 to 2.45 Å with Ag on In's site (6 O, which end at 2.28 to 2.62 Å). The distances that shorten by 0.4 Å or more, to under 3.6 Å, are 1 In–O from 2.84 to 2.10 Å, 2 In–O from 2.99 to 2.17 Å, 3 Ag–Ag from 3.62 to 3.13 Å, 3 Ag–O from 2.87 to 2.38 Å, 1 Ag–In from 3.67 to 3.26 Å, 2 Ag–O from 2.99 to 2.53 Å and 18 more, which may include new bonds. In all, 1 In and 4 O move by 0.6 to 0.8 Å.", "The crystal's gap in r²SCAN is 1.77 eV, and the swap leaves 4.0 electrons in it, about 0.4 eV above the valence band.", "The swap is set against the supercell relaxed without it, which lies 0.07 eV under the undistorted crystal. A learned potential (PET-OMat) finds the crystal itself ready to distort, as DFT does, so DFT started from the undistorted crystal. Other minima weren't looked for, and one may be lower. Also relaxed: Ag2–In (4.01 Å), 0.37 eV higher; Ag1–In (3.68 Å), 0.45 eV higher."]}, "run_times": {"this_property": ["The learned potential PET-OMat, relaxations of a supercell with an antisite pair (112 atoms, 3 defect positions): 2.8 min on 16 vCPUs (AMD EPYC).", "r²SCAN relaxation in a fixed cell, 4 runs (112 atoms, 4 k-points): from 88 s (13 steps) to 2.0 min (17 steps) on 16 vCPUs (Intel Xeon), summing to 6.6 min.", "r²SCAN single point, 8 runs (112 atoms): from 26 s (4 k-points, spin-polarised) to 1.9 min (16 k-points) on 16 vCPUs, summing to 7.2 min.", "r²SCAN single point, 2 runs (14 atoms): 4 s (32 k-points) and 11 s (128 k-points) on 4 vCPUs (AMD EPYC 9R45).", "Together these used 4.4 vCPU-hours.", "Its runs, timed or not, include those on the perfect crystal."]}}